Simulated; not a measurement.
{"formula": "Mn2(SO3)(OH)2", "space_group": "Pnma", "property": "effective masses", "method": {"name": "r²SCAN+U without spin–orbit coupling or phonons, as the bare bands' conductivity masses, averaged over each edge's carriers at 300 K", "program": "The DFT code and BoltzTraP2 26.3.1"}, "notes": ["A carrier's mass is the harmonic mean over directions.", "The distance to the next band is the least at one k-point, among the states within 0.1 eV of the edge.", "The moments are held in their order, which a real crystal may have lost at 300 K. Another order, even of nearly the same energy, can halve or double a heavy mass.", "These masses can depend strongly on the U, and with the same U two codes differed by a quarter in one of our tests. Real carriers in such a crystal may hop as small polarons, which are left out.", "Coordinates of k are in the reciprocal axes of the conventional cell.", "The remaining notes are on the crystal's structure and ground state.", "In our tests on oxides of divalent Mn or Ni, the gap in r²SCAN with a U was mostly too narrow, by up to 1.8 eV.", "r²SCAN+U can choose the wrong magnetic order, or give one to a crystal that really has none."], "caution": "Some of these results are doubtful; see the notes after them.", "values": {"electron_mass_mₑ": 1.8, "electron_masses_by_direction_mₑ": {"along a": 1.5, "along c": 2.0, "along b": 2.1}, "electron_density_of_states_mass_mₑ": 2.8, "effective_density_of_conduction_states_at_300_K_per_cm3": 1.1e+20, "conduction_bottom_at": "near k = (0, 0.13, 0.33)", "distance_to_the_next_conduction_band_of_its_spin_eV": 0.04, "hole_mass_mₑ": 12, "hole_masses_by_direction_mₑ": {"along c": 6.8, "along a": 14, "along b": 39}, "hole_density_of_states_mass_mₑ": 10, "effective_density_of_valence_states_at_300_K_per_cm3": 8.4e+20, "valence_top_at": "zone-boundary point k = (0, 0.5, 0.5)", "distance_to_the_next_valence_band_of_its_spin_eV": 0.0}, "structure": {"cell": {"a": 7.38, "b": 10.351, "c": 5.729}, "sites": [["Mn", "8d", 0.0972, 0.0583, 0.2362], ["H", "8d", 0.1741, 0.6484, 1.0164], ["S", "4c", 0.3389, 0.25, 0.8933], ["O", "4c", 0.1868, 0.25, 0.079], ["O", "8d", 0.044, 0.6319, 0.4485], ["O", "8d", 0.1609, 0.5652, 0.9418]], "relaxed_in": "r²SCAN+U (U = 1.7 eV on Mn)", "starting_structure": "a measured one from the Crystallography Open Database"}, "ground_state": {"method": "r²SCAN+U", "program": "dft", "energy_above_hull_meV_per_atom": 52, "magnetic_order": "antiferromagnetic"}, "notes_on_the_results": {"on_the_method": {"known_error": "We have no test on magnets or on bands as narrow as its holes', whose masses depend strongly on the functional and the U, and whose real carriers often hop as small polarons."}}, "run_times": {"this_property": ["r²SCAN+U single point with band energies, 7 runs (40 atoms, 90 k-points, spin-polarised): from 24 s (bands at 1 k-point) to 1.9 min (bands at 320 k-points) on 16 vCPUs (AMD EPYC), summing to 9.0 min.", "BoltzTraP2, band interpolation and Boltzmann transport (40 atoms, 16 bands, 596 irreducible k-points): 22 s on 4 vCPUs (AMD EPYC).", "Together these used 2.4 vCPU-hours."]}}